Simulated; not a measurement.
{"formula": "SrAg2GeSe2S2", "space_group": "C2", "property": "electronic permittivity and Born charges", "method": {"name": "HSE06 perturbation theory, with the ions held, on the structure from r²SCAN", "program": "dft", "known_error": "In our tests of HSE06 on 19 crystals without moments, the electronic permittivity was typically 2% from the measured one, and at worst 35% too low."}, "notes": ["The indices and the reflectance, at normal incidence, hold well below the gap and above the vibrations, and the polarisability is by Clausius and Mossotti's relation. A single permittivity is a mean over directions, and the single index and the reflectance follow from the mean electronic permittivity. The principal indices are listed lowest first, and the birefringence is their spread.", "Tensors have x along a and y in the plane of a and b, and a Born tensor is that of the atom at its site's listed position, with a row for each direction of the field.", "The structure's stability wasn't tested in HSE06.", "The remaining notes are on the crystal's structure and ground state.", "r²SCAN puts Cu's and Ag's filled d levels too high, so such a compound's gap is typically 0.6 to 1.1 eV too narrow, and can close."], "caution": "Some of these results are doubtful; see the notes after them.", "structure": {"cell": {"a": 10.447, "b": 7.096, "c": 6.952, "beta": 131.37}, "sites": [["Ag", "4c", 0.1927, 0, 0.207], ["Sr", "2a", 0, 0.4992, 0], ["Ge", "2b", 0, 0.0142, 0.5], ["Se", "4c", 0.1662, 0.8131, 0.8604], ["S", "4c", 0.1661, 0.1918, 0.4793]], "relaxed_in": "r²SCAN", "starting_structure": "a calculated one from the Open Quantum Materials Database"}, "values": {"electronic_permittivity": 6.19, "refractive_index": 2.49, "principal_refractive_indices": [2.35, 2.514, 2.593], "birefringence": 0.243, "reflectance_below_the_gap": 0.182, "electronic_polarisability_Å3_per_formula_unit": 29.3, "electronic_permittivity_tensor": [[6.04, 0, -0.59], [0, 6.32, 0], [-0.59, 0, 6.21]], "born_charges_e": [{"site": "Ag", "mean": 1.12, "tensor": [[1.0, 0.06, -0.35], [0.2, 1.37, -0.11], [-0.38, -0.05, 0.99]]}, {"site": "Sr", "mean": 2.74, "tensor": [[2.84, 0, 0.29], [0, 2.79, 0], [0.27, 0, 2.6]]}, {"site": "Ge", "mean": 2.75, "tensor": [[2.87, 0, -0.01], [0, 2.39, 0], [0.04, 0, 2.97]]}, {"site": "Se", "mean": -1.84, "tensor": [[-1.82, -0.17, 0.15], [-0.04, -1.89, 0.25], [0.08, 0.46, -1.82]]}, {"site": "S", "mean": -2.02, "tensor": [[-2.04, -0.63, 0.06], [-0.56, -2.07, 0.02], [0.14, 0.12, -1.96]]}]}, "ground_state": {"method": "r²SCAN", "program": "dft", "energy_above_hull_meV_per_atom": 8, "magnetic_order": "none"}, "notes_on_the_results": {"notes": ["Those differ slightly, which adds to the error of any difference between the runs, and can by itself fail a check.", "The field's k-mesh was a little too coarse. So HSE06's response is corrected by two thirds of the change that r²SCAN shows from that mesh to a converged one, since HSE06's electronic permittivity changed by about that share in our tests. Uncorrected, the mean electronic permittivity is 6.06.", "Where the gap without exact exchange is narrow or closed, as it is here, HSE06's electronic permittivity can be far off."]}, "run_times": {"this_property": ["HSE06 single point (8 atoms, 45 k-points): 41 s on 16 vCPUs (Intel Xeon).", "HSE06 DFPT permittivity and Born charges with their ground state (8 atoms, 45 k-points): 14 min on 16 vCPUs (Intel Xeon).", "r²SCAN DFPT permittivity and Born charges with their ground state (8 atoms, 45 k-points): 95 s on 16 vCPUs (Intel Xeon).", "r²SCAN DFPT permittivity and Born charges with their ground state (8 atoms, 192 k-points, 726-point k-mesh for the density and further k-points of its own for the field's response): 3.3 min on 16 vCPUs (Intel Xeon).", "Together these used 5.2 vCPU-hours."]}}